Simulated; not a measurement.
{"formula": "Sr3Pd2Au2Ge4", "space_group": "Immm", "property": "Bader charges", "method": {"name": "r²SCAN, with Bader's analysis of the density", "program": "our DFT code", "known_error": "In our tests on over 100 crystals, our DFT code's and VASP's mean charges of an element differed by 0.01 e in the median, and by about 0.3 e at most, in perchlorates, where our DFT code's match a calculation with all the electrons."}, "notes": ["Sites are numbered by element in the order of the structure's list, and are given only where an element's atoms differ by 0.05 e or more.", "A Bader charge is not an oxidation state: in a salt it's usually smaller, and in an alloy it also counts how the atoms share the space.", "Our own script averages the atoms' charges, and gives any maximum of the density on a bond between two like atoms of a non-metal or metalloid to those atoms.", "Electrons between the atoms, as in an electride, count as an atom's unless the density has a maximum there.", "The values leave out spin–orbit coupling."], "caution": "The crystal's structure or ground state is in some doubt; see the notes after the results.", "structure": {"cell": {"a": 4.439, "b": 4.503, "c": 25.097}, "sites": [["Sr", "2a", 0, 0, 0], ["Sr", "4j", 0.5, 0, 0.1462], ["Pd", "4j", 0.5, 0, 0.4047], ["Au", "4i", 0, 0, 0.2475], ["Ge", "4i", 0, 0, 0.4512], ["Ge", "4j", 0.5, 0, 0.3066]], "relaxed_in": "r²SCAN", "starting_structure": "a calculated one from the Open Quantum Materials Database"}, "values": {"mean_charges_e": {"Sr": 1.42, "Pd": -0.9, "Au": -0.69, "Ge": -0.27}, "charges_of_unlike_sites_e": {"Ge1": -0.58, "Ge2": 0.04}, "mean_basin_volumes_Å3": {"Sr": 19.1, "Pd": 27.3, "Au": 23.9, "Ge": 22.8}}, "ground_state": {"method": "r²SCAN", "program": "our DFT code", "energy_above_hull_meV_per_atom": 83, "magnetic_order": "none"}, "notes_on_the_results": {"notes": ["The remaining notes are on the crystal's structure and ground state.", "The crystal lies 83 meV per atom above another structure of this formula, one from OQMD in space group Immm too but with its atoms arranged differently."]}, "run_times": {"this_property": ["Our DFT code, r²SCAN single point with Bader charges (11 atoms, 432 k-points): 17 s on 16 vCPUs (Intel Xeon)."]}}